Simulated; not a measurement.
{"formula": "SrCdInGa2", "space_group": "I-4m2", "property": "Bader charges", "method": {"name": "r²SCAN, with Bader's analysis of the density", "program": "our DFT code", "known_error": "In our tests on over 100 crystals, our DFT code's and VASP's mean charges of an element differed by 0.01 e in the median, and by about 0.3 e at most, in perchlorates, where our DFT code's match a calculation with all the electrons."}, "notes": ["A Bader charge is not an oxidation state: in a salt it's usually smaller, and in an alloy it also counts how the atoms share the space.", "Our own script averages the atoms' charges, and gives any maximum of the density on a bond between two like atoms of a non-metal or metalloid to those atoms.", "Electrons between the atoms, as in an electride, count as an atom's unless the density has a maximum there."], "structure": {"cell": {"a": 4.531, "c": 11.57}, "sites": [["Sr", "2a", 0, 0, 0], ["Cd", "2c", 0, 0.5, 0.25], ["In", "2d", 0, 0.5, 0.75], ["Ga", "4e", 0, 0, 0.3926]], "relaxed_in": "r²SCAN", "starting_structure": "a calculated one from the Alexandria database"}, "values": {"mean_charges_e": {"Sr": 1.38, "Cd": -0.18, "In": -0.1, "Ga": -0.55}, "mean_basin_volumes_Å3": {"Sr": 20.4, "Cd": 24.2, "In": 25.8, "Ga": 24.1}}, "ground_state": {"method": "r²SCAN", "program": "our DFT code", "energy_above_hull_meV_per_atom": 0, "magnetic_order": "none"}, "run_times": {"this_property": ["Our DFT code, r²SCAN single point with Bader charges (5 atoms, 864 k-points): 39 s on 4 vCPUs (Intel Xeon)."]}}